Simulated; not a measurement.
{"series": "Binding of C₂H₂N₃⁻, to give M(I) with 2 × 1,2,4-triazole, at a net charge of −1", "what_changes": "the element M", "about": "These values are gathered from the members' own records, and the series may have further members that aren't given here. A pair of members is compared in the methods that have both. The methods disagree on it if two put it in opposite orders, each by more than any stated margin, and it's otherwise too close to tell if one is within that margin. Signs are counted likewise. A percentage is null where the mean size is within the margin. Agreement between methods doesn't show that they're right.", "quantities": [{"quantity": "log₁₀ K of binding, with 12 outer waters", "methods_and_checks": ["Single points in def2-TZVPD and SMD water, with any CCSD(T) in a local approximation (DLPNO) and near its basis limit, on B3LYP-D4's structures and vibrations of the lowest forms that a learned potential proposed, at 25 °C. Any CCSD(T) has ωB97M-V's outer waters. All methods share their arrangements, which scatter by about 6 kJ/mol a solute, so small differences between members may be chance. Against 553 binding constants that were measured, or follow from measured constants, ωB97M-V's values with 12 outer waters were 2.5 powers of ten off on average (50% of their mean size), with a mean error of +1.8. The other methods' average misses were: PBE0-D3(BJ) 3.3, r²SCAN-D4 2.9, CCSD(T) 2.5 (on 131). Between like-charged cases that differ only in the ion or the ligand, the 2741 changes were off by 67% of their measured mean size, and 92% of the 1754 of a power of ten or more had the right sign. Within one oxidation state, the 2708 changes were off by 67% of their measured mean size, and 92% of the 1736 of a power of ten or more had the right sign. The check of ωB97M-V, whose marks were 2 powers of ten, 50% and 85%, was missed."], "members": [{"member": "Cu", "note": "[Cu(C₂H₃N₃)(OH)] + C₂H₂N₃⁻ ⇌ [Cu(C₂H₂N₃)₂]⁻ + H₂O.", "ωB97M-V": 9.7, "PBE0-D3(BJ)": 10.3, "r²SCAN-D4": 9.4, "CCSD(T)": 10.1}, {"member": "Ag", "note": "[Ag(C₂H₂N₃)(H₂O)] + C₂H₂N₃⁻ ⇌ [Ag(C₂H₂N₃)₂]⁻ + H₂O.", "ωB97M-V": 5.5, "PBE0-D3(BJ)": 6.1, "r²SCAN-D4": 6.2, "CCSD(T)": 6.3}, {"member": "Au", "note": "[Au(C₂H₃N₃)(OH)] + C₂H₂N₃⁻ ⇌ [Au(C₂H₂N₃)₂]⁻ + H₂O.", "ωB97M-V": 12.8, "PBE0-D3(BJ)": 13.0, "r²SCAN-D4": 12.2, "CCSD(T)": 13.5}], "agreement": {"margin": 0.5, "all methods": {"on_each_member's_sign": {"agree": 3, "disagree": 0}, "on_each_pair's_order": {"agree": 3, "disagree": 0}}, "PBE0-D3(BJ) against ωB97M-V": {"on_each_member's_sign": {"agree": 3, "disagree": 0}, "on_each_pair's_order": {"agree": 3, "disagree": 0}, "mean_difference": 0.467, "mean_absolute_difference_as_percent_of_the_mean_size": 5.0, "mean_absolute_difference_in_changes_between_members_as_percent_of_their_mean_size": 5.5}, "r²SCAN-D4 against ωB97M-V": {"on_each_member's_sign": {"agree": 3, "disagree": 0}, "on_each_pair's_order": {"agree": 3, "disagree": 0}, "mean_difference": -0.0667, "mean_absolute_difference_as_percent_of_the_mean_size": 5.7, "mean_absolute_difference_in_changes_between_members_as_percent_of_their_mean_size": 17.8}, "CCSD(T) against ωB97M-V": {"on_each_member's_sign": {"agree": 3, "disagree": 0}, "on_each_pair's_order": {"agree": 3, "disagree": 0}, "mean_difference": 0.633, "mean_absolute_difference_as_percent_of_the_mean_size": 6.8, "mean_absolute_difference_in_changes_between_members_as_percent_of_their_mean_size": 5.5}}}, {"quantity": "log₁₀ K of binding, with no outer waters", "methods_and_checks": ["Single points in def2-TZVPD and SMD water, with any CCSD(T) in a local approximation (DLPNO) and near its basis limit, on B3LYP-D4's structures and vibrations of the lowest forms that a learned potential proposed, at 25 °C. Each species' form was chosen by ωB97M-V, allowing for outer waters, and so needn't be its lowest without them, or in another method. Against 553 binding constants that were measured, or follow from measured constants, ωB97M-V's values with no outer waters were 9.3 powers of ten off on average (185% of their mean size), with a mean error of +9.3. The other methods' average misses were: PBE0-D3(BJ) 10.0, r²SCAN-D4 10.1, LC-ωPBE-D3(BJ) 10.4, CCSD(T) 9.1 (on 188). Between like-charged cases that differ only in the ion or the ligand, the 2741 changes were off by 121% of their measured mean size, and 93% of the 1754 of a power of ten or more had the right sign. Within one oxidation state, the 2708 changes were off by 120% of their measured mean size, and 93% of the 1736 of a power of ten or more had the right sign. The check of ωB97M-V, whose marks were 2 powers of ten, 50% and 85%, was missed."], "members": [{"member": "Cu", "note": "[Cu(C₂H₃N₃)(OH)] + C₂H₂N₃⁻ ⇌ [Cu(C₂H₂N₃)₂]⁻ + H₂O.", "ωB97M-V": 10.7, "PBE0-D3(BJ)": 11.3, "r²SCAN-D4": 11.0, "LC-ωPBE-D3(BJ)": 10.7, "CCSD(T)": 11.2}, {"member": "Ag", "note": "[Ag(C₂H₂N₃)(H₂O)] + C₂H₂N₃⁻ ⇌ [Ag(C₂H₂N₃)₂]⁻ + H₂O.", "ωB97M-V": 9.5, "PBE0-D3(BJ)": 10.8, "r²SCAN-D4": 11.2, "LC-ωPBE-D3(BJ)": 10.7, "CCSD(T)": 10.3}, {"member": "Au", "note": "[Au(C₂H₃N₃)(OH)] + C₂H₂N₃⁻ ⇌ [Au(C₂H₂N₃)₂]⁻ + H₂O.", "ωB97M-V": 14.7, "PBE0-D3(BJ)": 15.2, "r²SCAN-D4": 14.6, "LC-ωPBE-D3(BJ)": 14.9, "CCSD(T)": 15.4}], "agreement": {"margin": 0.5, "all methods": {"on_each_member's_sign": {"agree": 3, "disagree": 0}, "on_each_pair's_order": {"agree": 2, "disagree": 0, "too_close_to_tell": 1}}, "PBE0-D3(BJ) against ωB97M-V": {"on_each_member's_sign": {"agree": 3, "disagree": 0}, "on_each_pair's_order": {"agree": 2, "disagree": 0, "too_close_to_tell": 1}, "mean_difference": 0.8, "mean_absolute_difference_as_percent_of_the_mean_size": 6.9, "mean_absolute_difference_in_changes_between_members_as_percent_of_their_mean_size": 15.4}, "r²SCAN-D4 against ωB97M-V": {"on_each_member's_sign": {"agree": 3, "disagree": 0}, "on_each_pair's_order": {"agree": 2, "disagree": 0, "too_close_to_tell": 1}, "mean_difference": 0.633, "mean_absolute_difference_as_percent_of_the_mean_size": 6.0, "mean_absolute_difference_in_changes_between_members_as_percent_of_their_mean_size": 34.6}, "LC-ωPBE-D3(BJ) against ωB97M-V": {"on_each_member's_sign": {"agree": 3, "disagree": 0}, "on_each_pair's_order": {"agree": 2, "disagree": 0, "too_close_to_tell": 1}, "mean_difference": 0.467, "mean_absolute_difference_as_percent_of_the_mean_size": 4.0, "mean_absolute_difference_in_changes_between_members_as_percent_of_their_mean_size": 23.1}, "CCSD(T) against ωB97M-V": {"on_each_member's_sign": {"agree": 3, "disagree": 0}, "on_each_pair's_order": {"agree": 3, "disagree": 0}, "mean_difference": 0.667, "mean_absolute_difference_as_percent_of_the_mean_size": 5.7, "mean_absolute_difference_in_changes_between_members_as_percent_of_their_mean_size": 5.8}}}, {"quantity": "the product's shortest bond from the centre to that ligand, in Å", "methods_and_checks": ["B3LYP-D4 in C-PCM water, with no outer waters. Each species' form was chosen by ωB97M-V, allowing for outer waters, and so needn't be its lowest without them, or in another method."], "members": [{"member": "Cu", "note": "In [Cu(C₂H₂N₃)₂]⁻.", "B3LYP-D4": 1.88}, {"member": "Ag", "note": "In [Ag(C₂H₂N₃)₂]⁻.", "B3LYP-D4": 2.08}, {"member": "Au", "note": "In [Au(C₂H₂N₃)₂]⁻.", "B3LYP-D4": 2.022}]}]}